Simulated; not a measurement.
{"formula": "YCo5Ga7", "space_group": "Imm2", "property": "electric field gradients and quadrupole couplings", "method": {"name": "r²SCAN", "program": "dft", "known_error": "In our tests on 74 crystals, none a known magnet or with a U, 83 quadrupole couplings lay typically 10% from the measured ones, but small ones can be far off, and in four salts with nearly degenerate d orbitals Fe's Mössbauer splittings were mostly 1.6 to 3 times too large."}, "notes": ["The gradients are for atoms at rest. Vzz is the tensor's principal value of largest size. A coupling is the size of eQVzz/h, for the isotope's tabulated quadrupole moment Q (Stone, IAEA, INDC(NDS)-0833, 2021). A site's number counts its element's sites in the structure's order.", "The gradients are those of the magnetic state, whose order, uneven filling of the orbitals or slight distortion can give a site a gradient or an asymmetry that the structure's symmetry forbids. Where it makes a site's atoms differ, the largest is given. An NQR line leaves out the hyperfine field of that order, which would split it.", "The remaining notes are on the crystal's structure and ground state.", "r²SCAN puts the magnetic metals Cr, Fe and Co too low in energy beside many of their compounds, so one that has been made can seem unstable, most of all where that element is among its competing phases.", "r²SCAN can give a metal moments that are too large, or that the real one lacks, and can choose the wrong order."], "caution": "Some of these results are doubtful; see the notes after them.", "values": {"sites": {"Y": {"Vzz_1e21_V_per_m2": -1.88, "asymmetry": 0.46}, "Co1": {"Vzz_1e21_V_per_m2": 4.48, "asymmetry": 0.29, "isotope": "59Co", "quadrupole_coupling_size_MHz": 45.5, "highest_NQR_line_MHz": 9.66}, "Co2": {"Vzz_1e21_V_per_m2": 3.65, "asymmetry": 0.57, "isotope": "59Co", "quadrupole_coupling_size_MHz": 37.1, "highest_NQR_line_MHz": 7.67}, "Ga1": {"Vzz_1e21_V_per_m2": 6.65, "asymmetry": 0.0, "Vzz_axis": "along a", "isotope": "69Ga", "quadrupole_coupling_size_MHz": 27.5, "highest_NQR_line_MHz": 13.7}, "Ga2": {"Vzz_1e21_V_per_m2": 2.57, "asymmetry": 0.59, "Vzz_axis": "along a", "isotope": "69Ga", "quadrupole_coupling_size_MHz": 10.6, "highest_NQR_line_MHz": 5.61}, "Ga3": {"Vzz_1e21_V_per_m2": 9.66, "asymmetry": 0.62, "Vzz_axis": "along c", "isotope": "69Ga", "quadrupole_coupling_size_MHz": 40.0, "highest_NQR_line_MHz": 21.2}, "Ga4": {"Vzz_1e21_V_per_m2": -7.75, "asymmetry": 0.9, "Vzz_axis": "at 36° to its shortest bond (to Co)", "isotope": "69Ga", "quadrupole_coupling_size_MHz": 32.0, "highest_NQR_line_MHz": 18.1}, "Ga5": {"Vzz_1e21_V_per_m2": 8.42, "asymmetry": 0.55, "Vzz_axis": "along a", "isotope": "69Ga", "quadrupole_coupling_size_MHz": 34.8, "highest_NQR_line_MHz": 18.3}}}, "structure": {"cell": {"a": 4.932, "b": 8.659, "c": 8.496}, "sites": [["Y", "2a", 0, 0, 0], ["Co", "2b", 0, 0.5, 0.275], ["Co", "8e", 0.2445, 0.2556, 0.7526], ["Ga", "2a", 0, 0, 0.3531], ["Ga", "2a", 0, 0, 0.662], ["Ga", "2b", 0, 0.5, 0.7336], ["Ga", "4d", 0, 0.2988, 0.4931], ["Ga", "4d", 0, 0.3466, 0.0175]], "relaxed_in": "r²SCAN", "starting_structure": "a calculated one from the Alexandria database"}, "ground_state": {"method": "r²SCAN", "program": "dft", "energy_above_hull_meV_per_atom": 39, "magnetic_order": "ferromagnetic"}, "notes_on_the_results": {"notes": ["By Löwdin's projections, Ga3's p orbital along the axis of Vzz holds 0.66 electrons, and the two across it 0.86 each on average; Ga4's p orbital along the axis of Vzz holds 0.92 electrons, and the two across it 0.75 each on average; Ga5's p orbital along the axis of Vzz holds 0.63 electrons, and the two across it 0.84 each on average. These counts move charge from anions to cations, so they compare only between sites with like neighbours, and to about 0.03 electron. In our tests such counts followed large changes of a gradient, but not always those of about 10%.", "At Y, Co1 and Co2, a coarser mesh of k-points may change the gradient by up to a quarter, or by 0.04 × 10²¹ V/m² where it is small.", "Where the asymmetry is near 1, Vzz's sign and axis say little."]}, "run_times": {"this_property": ["r²SCAN single point with electric field gradients, 2 runs (13 atoms, spin-polarised): 88 s (500 k-points) and 3.4 min (1,215 k-points) on 16 vCPUs (AMD EPYC).", "r²SCAN single point (13 atoms, 500 k-points, spin-polarised): 1.7 min on 16 vCPUs (AMD EPYC).", "Together these used 1.8 vCPU-hours."]}}